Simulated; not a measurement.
{"material": "amorphous In₆₈Zn₃₂ oxide", "nominal_atomic_percent": {"In": 29.06, "O": 57.26, "Zn": 13.68}, "how_its_cells_were_made": "The learned potential PET-MAD-S 1.6 cooled 6 melts of about 102 atoms (starting temperature 3100 to 3400 K) at 69 to 210 K/ps, with its pressure corrected to DFT's, to 45% of their starting temperature, and then to 300 K in a few ps. VASP, in r²SCAN+rVV10 without spin, then relaxed each glass's atoms and volume at 0 K. Springs kept the hot anions from pairing. So fast a quench leaves more disorder than a real glass has, and the composition may really crystallise or unmix.", "cell": "Number 4 of 6. One cell's values scatter about the glass's.", "atoms_in_the_cell": {"In": 30, "O": 59, "Zn": 14}, "structure": {"method": "A learned potential's quench, last relaxed in r²SCAN+rVV10 by our DFT code.", "cubic_cell_side_angstrom": 10.999, "positions_angstrom": {"In": [[0.25, 7.79, 10.6], [9.74, 10.94, 9.25], [5.45, 6.57, 10.19], [6.35, 9.57, 4.3], [8.38, 9.76, 1.39], [2.86, 10.98, 10.26], [8.13, 8.16, 9.35], [10.92, 5.65, 5.18], [4.2, 0.86, 5.0], [8.27, 5.41, 0.11], [2.72, 4.99, 3.73], [7.79, 5.26, 7.23], [2.76, 8.19, 8.57], [3.0, 8.29, 4.75], [5.94, 7.14, 2.52], [7.38, 1.53, 3.8], [8.39, 4.52, 3.23], [5.7, 4.17, 5.02], [7.04, 0.42, 6.92], [10.15, 10.62, 5.05], [1.66, 0.28, 6.98], [5.72, 8.33, 7.14], [2.22, 3.34, 7.0], [0.62, 2.22, 10.22], [0.58, 4.54, 1.39], [3.44, 8.87, 1.38], [5.12, 4.24, 1.77], [10.91, 5.29, 8.53], [0.41, 2.2, 3.62], [0.09, 7.79, 2.9]], "O": [[7.69, 4.9, 5.2], [6.93, 6.8, 8.27], [6.44, 3.29, 3.26], [8.82, 1.18, 7.77], [7.04, 9.67, 8.14], [9.69, 6.37, 9.9], [6.81, 7.81, 5.4], [5.02, 2.29, 0.99], [0.17, 1.48, 5.59], [2.2, 8.68, 10.62], [8.06, 10.92, 5.04], [9.25, 3.95, 7.96], [6.98, 5.44, 1.86], [5.38, 10.27, 6.07], [2.58, 10.33, 5.25], [2.85, 10.25, 8.32], [2.53, 10.95, 1.39], [1.95, 8.82, 2.92], [1.65, 6.67, 4.5], [9.22, 2.55, 3.49], [4.87, 10.4, 0.11], [3.51, 4.27, 5.51], [0.69, 4.28, 3.65], [2.75, 2.11, 10.47], [0.89, 4.34, 10.22], [7.25, 7.31, 0.01], [5.56, 0.36, 3.41], [6.08, 1.5, 8.85], [7.44, 8.61, 2.78], [10.34, 9.03, 1.23], [9.6, 6.24, 3.65], [4.53, 7.18, 1.0], [5.7, 4.46, 7.16], [8.02, 10.15, 10.42], [10.91, 10.09, 6.96], [10.16, 8.62, 4.58], [6.05, 2.0, 5.73], [3.45, 1.69, 6.83], [0.48, 2.35, 1.44], [10.04, 8.89, 9.14], [7.26, 3.99, 9.99], [2.98, 4.72, 8.33], [4.79, 5.53, 3.51], [2.85, 4.13, 1.8], [9.68, 6.64, 6.69], [0.48, 4.37, 6.67], [0.6, 0.07, 10.32], [0.02, 0.13, 3.13], [4.74, 8.08, 9.03], [0.87, 2.0, 8.1], [0.67, 6.59, 1.3], [7.81, 0.74, 1.81], [9.44, 4.22, 1.34], [3.76, 7.49, 6.58], [9.52, 1.81, 10.4], [4.73, 4.68, 10.66], [2.68, 1.69, 3.61], [0.99, 7.16, 8.45], [4.62, 8.6, 3.41]], "Zn": [[5.7, 0.57, 1.47], [9.28, 2.16, 1.34], [10.23, 2.49, 6.99], [4.05, 5.61, 7.02], [8.28, 2.63, 9.13], [0.48, 10.72, 1.23], [2.0, 10.78, 3.38], [5.14, 2.58, 7.5], [2.93, 4.13, 10.17], [8.61, 7.46, 4.93], [5.68, 2.89, 10.26], [2.97, 2.05, 1.57], [6.19, 10.58, 9.72], [10.66, 8.24, 7.34]]}}, "density": {"method": "The volume that VASP's r²SCAN+rVV10 gave after the learned potential's quench.", "known_error": "It was 4% from the measured density (root mean square) in 45 oxide glasses and dense films.", "g_per_cm3": 6.62}, "thermal_conductivity": {"method": "Calculated by the harmonic theory of Allen and Feldman, in r²SCAN+rVV10 without spin, by our plane-wave PAW DFT code. That relaxed the cell's atoms again at its volume, to 0.003 eV/Å, and found its force constants by perturbation theory, at 500 eV and Γ. They were interpolated to 4×4×4 wavevectors, with the long-ranged forces of the Born charges. A mode's diffusivity sums its couplings to the others by the heat flux, and we gave that sum's delta function a Gaussian's standard deviation of 0.94 meV, which is four spacings of the lower half of the modes. The modes have Bose–Einstein statistics, and the structure is frozen at every temperature. Anharmonicity, the long free paths of sound waves, any electrons' heat and a film's interfaces are left out.", "known_error": "It usually reads low, and it failed its check on films. For about 55 bulk oxide glasses at room temperature, it gave a median 0.8 of the measured value, and 0.65 to 1.1 for eight in ten. About a quarter of those were measured as diffusivities, which we multiplied by our own heat capacities. For 19 oxide and nitride films the median was 0.8 too, but that range was 0.5 to 1.6, and it predicted the changes between one laboratory's films no better than assuming none. In–Zn and In–Ga–Zn oxides read 0.45 to 0.75, and no oxide of Hf or Zr could be checked. Other temperatures are nearly unchecked, and the cold values can be much lower still, as Si₃N₄'s was at 100 K.", "at_300_k_w_per_m_k": 0.817, "along_x_y_and_z_at_300_k_w_per_m_k": [0.779, 0.84, 0.831], "by_temperature_w_per_m_k": {"100 K": 0.462, "150 K": 0.607, "200 K": 0.706, "250 K": 0.772, "300 K": 0.817, "400 K": 0.87, "500 K": 0.898, "600 K": 0.914}}, "dielectric_response": {"method": "Perturbation theory in r²SCAN+rVV10 by our DFT code, on a shifted 2×2×2 mesh, with the ions' part from the harmonic modes at Γ. One soft mode can dominate that part in a cell.", "known_error": "These weren't themselves checked against measurements. In 356 oxide cells both constants were a median 2% above those of a method in VASP, whose static constant erred by about 25% against measured oxides. That one was 1.6 to 1.8 times too high for five of nine films with much La or Zr, and only 0.4 to 0.6 of the four highest measured constants, those of Nb₂O₅, SrTa₂O₆, LaLuO₃ and a bismuth borate.", "electronic_dielectric_constant": 4.55, "static_dielectric_constant": 15.3, "mean_born_charges_e": {"In": 3.24, "O": -2.15, "Zn": 2.14}}, "notes_on_the_results": {"remarks": ["1 of the 6 melts showed Bragg peaks at first, and ended amorphous only when cooled again, faster."]}, "run_times": ["r²SCAN+rVV10 relaxation, perturbation theory with a field and Allen–Feldman sums in our DFT code (103 atoms): 777 s on 16 vCPUs (AMD EPYC)."]}